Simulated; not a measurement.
{"formula": "RbCu2VS4", "space_group": "Ama2", "property": "dielectric response", "method": {"name": "r²SCAN perturbation theory, at 0 K", "program": "dft", "known_error": "In our tests against measurements, in r²SCAN, electronic permittivities over 5, in transition metals' compounds, were typically 16% too high (12 crystals), and static ones under 20 in those compounds were 13% off (10, mostly measured at room temperature)."}, "notes": ["In our tests on crystals that have gaps under 1.5 eV and no Pb or Bi, the electronic permittivity was up to 40% off.", "Our six compounds of Cu had electronic permittivities 15 to 38% too high.", "The indices and the reflectance, at normal incidence, hold well below the gap and above the vibrations, and the polarisability is by Clausius and Mossotti's relation. A single permittivity is a mean over directions, and the single index and the reflectance follow from the mean electronic permittivity. The principal indices are listed lowest first, and the birefringence is their spread.", "Tensors have x along a and y in the plane of a and b, and a Born tensor is that of the atom at its site's listed position, with a row for each direction of the field. An element's sites are numbered in the structure's order.", "The listed frequencies are harmonic, at Γ and transverse, with each degenerate set given once. Stability away from Γ wasn't calculated.", "The static permittivity is for a cell that keeps its shape, so it leaves out any part from a piezoelectric strain.", "The remaining notes are on the crystal's structure and ground state.", "r²SCAN puts Cu's and Ag's filled d levels too high, so such a compound's gap is typically 0.6 to 1.1 eV too narrow, and can close."], "caution": "Some of these results are doubtful; see the notes after them.", "structure": {"cell": {"a": 7.404, "b": 18.397, "c": 5.391}, "sites": [["Rb", "4b", 0.25, 0.1826, 0], ["Cu", "4a", 0, 0, 0.2629], ["Cu", "4b", 0.25, 0.396, 0.2464], ["V", "4b", 0.25, 0.3934, 0.7468], ["S", "4b", 0.25, 0.2991, 0.5096], ["S", "4b", 0.25, 0.4927, 0.5137], ["S", "8c", 0.0095, 0.3942, 0.9814]], "relaxed_in": "r²SCAN", "starting_structure": "a measured one from the Crystallography Open Database"}, "values": {"static_permittivity": 8.23, "electronic_permittivity": 5.4, "ionic_permittivity": 2.83, "refractive_index": 2.32, "principal_refractive_indices": [2.176, 2.276, 2.509], "birefringence": 0.334, "reflectance_below_the_gap": 0.159, "electronic_polarisability_Å3_per_formula_unit": 26.1, "static_permittivity_tensor": [[8.75, 0, 0], [0, 7.48, 0], [0, 0, 8.46]], "electronic_permittivity_tensor": [[5.18, 0, 0], [0, 4.73, 0], [0, 0, 6.3]], "born_charges_e": [{"site": "Rb", "mean": 1.46, "tensor": [[1.44, 0, 0], [0, 1.67, -0.03], [0, 0.02, 1.28]]}, {"site": "Cu1", "mean": 0.17, "tensor": [[0.09, 0.25, 0], [0.14, 0.02, 0], [0, 0, 0.41]]}, {"site": "Cu2", "mean": 0.13, "tensor": [[0.32, 0, 0], [0, 0.31, -0.03], [0, -0.01, -0.24]]}, {"site": "V", "mean": 1.84, "tensor": [[1.59, 0, 0], [0, 1.4, 0.56], [0, 0.77, 2.54]]}, {"site": "S1", "mean": -1.27, "tensor": [[-0.32, 0, 0], [0, -2.07, -0.8], [0, -1.57, -1.4]]}, {"site": "S2", "mean": -0.54, "tensor": [[-0.01, 0, 0], [0, -1.0, 0.59], [0, 0.82, -0.6]]}, {"site": "S3", "mean": -0.9, "tensor": [[-1.55, -0.21, 0.7], [0.01, -0.17, 0.03], [1.14, 0.27, -0.99]]}], "infrared_active_frequencies_cm-1": [52, 53, 54, 56, 68, 70, 74, 91, 98, 101, 117, 143, 155, 179, 194, 198, 205, 206, 217, 237, 241, 260, 260, 265, 291, 296, 301, 304, 313, 401, 402, 451, 453, 461, 483, 484], "permittivity_that_each_adds": [0.62, 0.44, 0.25, 0.28, 0.21, 0.01, 0.48, 0.02, 0.0, 0.0, 0.01, 0.0, 0.01, 0.0, 0.03, 0.03, 0.01, 0.03, 0.01, 0.02, 0.0, 0.0, 0.0, 0.0, 0.0, 0.0, 0.0, 0.0, 0.0, 0.0, 0.0, 0.08, 0.03, 0.09, 0.09, 0.05], "other_optical_frequencies_cm-1": [49, 74, 93, 100, 181, 219, 270, 310, 462], "highest_polar_longitudinal_frequency_cm-1": 496}, "ground_state": {"method": "r²SCAN", "program": "dft", "energy_above_hull_meV_per_atom": 0, "magnetic_order": "none"}, "notes_on_the_results": {"notes": ["The k-mesh may be coarse for the vibrations. It wasn't refined further, since a small error in their forces would change the static permittivity by under 4%.", "The least direct gap is only 1.39 eV in r²SCAN, whose gaps are usually too narrow, so the electronic permittivity and the figures that grow with it may be too large. In our tests r²SCAN's ε∞ was 7% above measurement in GaAs, but 29% in Cu₂O, whose band edge has d states.", "Of the 2.83 that the ions add to the mean permittivity, 0.62 comes from the vibration at 52 cm⁻¹ (kinetic energy 39% S, 33% Rb and 24% Cu), 0.48 from that at 74 cm⁻¹ (80% Rb and 11% Cu) and 0.44 from that at 53 cm⁻¹ (45% Rb, 33% Cu and 21% S). The polar vibrations' mean frequency, weighted by what each adds and taken over inverse squares, is 63 cm⁻¹.", "The lowest optical vibration's kinetic energy is 87% Rb, and the highest one's 53% V and 46% S."]}, "run_times": {"this_property": ["r²SCAN DFPT Γ-point phonons, permittivity and Born charges with their ground state (16 atoms, 72 k-points, further k-points of its own for the field's response): 4.0 min on 4 vCPUs (AMD EPYC 9R45)."]}}